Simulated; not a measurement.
{"formula": "Zn3BeS4", "space_group": "R3m", "property": "large polarons", "method": {"name": "r²SCAN, by Fröhlich's model and Feynman's solution of it, from the band masses, the Born charges and the vibrations at Γ", "program": "dft", "known_error": "In our tests on six simple semiconductors and halides, the electrons' coupling lay within 20% of the value that follows from measurements in five (listed by Devreese, arXiv:cond-mat/0004497) and was half of it in CuCl (whose measured phonon we took from memory), and holes, edges of d or f bands and compounds of Pb, Bi or Po weren't tested."}, "notes": ["Masses are in electron masses, at the polar phonons' energy from each band edge, and α is the Fröhlich coupling. The model leaves out short-range forces, which can trap a carrier whatever its α.", "The remaining notes are on the crystal's structure and ground state.", "The gap in r²SCAN is typically 20 to 30% too narrow, by our tests."], "values": {"electron_frohlich_coupling": 0.564, "electron_polaron_binding_meV": 27, "electron_polaron_mass_m_e": 0.25, "hole_frohlich_coupling": 1.02, "hole_polaron_binding_meV": 50, "hole_polaron_mass_m_e": 0.87, "mean_longitudinal_polar_phonon_meV": 48}, "structure": {"cell": {"a": 3.722, "c": 36.596}, "sites": [["Zn", "3a", 0, 0, 0], ["Zn", "3a", 0, 0, 0.247], ["Zn", "3a", 0, 0, 0.494], ["Be", "3a", 0, 0, 0.7466], ["S", "3a", 0, 0, 0.1837], ["S", "3a", 0, 0, 0.4303], ["S", "3a", 0, 0, 0.6895], ["S", "3a", 0, 0, 0.9367]], "relaxed_in": "r²SCAN", "starting_structure": "a calculated one from the Materials Project"}, "ground_state": {"method": "r²SCAN", "program": "dft", "energy_above_hull_meV_per_atom": 37, "magnetic_order": "none"}, "notes_on_the_results": {"notes": ["ε∞ is 5.30 and ε₀ is 8.36, and 1/ε∞ − 1/ε₀, as a mean over directions, is 0.0691. The longitudinal polar modes that screen most lie between 38 and 74 meV.", "Electrons, at Γ: the conductivity mass is 0.23, and α uses ⟨√m⟩² = 0.23. Summed over the polar modes, α is 0.56, and with a mean phonon of 48 meV the length √(ħ/2mω) is 18.5 Å. The polaron is bound by 27.5 meV, and its mass is 0.25.", "Holes, at Γ: the conductivity mass is 0.71, and α uses ⟨√m⟩² = 0.77, over 2 bands. Summed over the polar modes, α is 1.02, and with a mean phonon of 48 meV the length √(ħ/2mω) is 10.1 Å. The polaron is bound by 50.2 meV, and its mass is 0.87. With the band's anisotropy, the coupling is taken to add to the polaron's mass as α = 1.14 would in a round band. By direction and band, the masses run from about 0.20 to 3.4 or more, so one mass stands for them only roughly."]}, "run_times": {"this_property": ["r²SCAN DFPT Γ-point phonons, permittivity and Born charges with their ground state (8 atoms, 100 k-points, further k-points of its own for the field's response): 33 s on 16 vCPUs (Intel Xeon).", "r²SCAN single point with band energies (8 atoms, 100 k-points, bands at 56 k-points): 6 s on 4 vCPUs (AMD EPYC).", "Together these used 9.2 vCPU-minutes."]}}